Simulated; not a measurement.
{"formula": "LaTiN2", "space_group": "P4/nmm", "property": "optical response and colour of a metal", "method": {"name": "r²SCAN", "program": "dft", "known_error": "In our tests on 21 metals, its reflectance near 633 nm missed the measured one by 4 percentage points in the median, but by 19 to 28 in copper, TiN and AuAl₂, and in an earlier test by 38 in VN."}, "notes": ["The spectrum is that of independent particles, without local fields or spin–orbit coupling. The free electrons' damping isn't calculated, but taken as 0.1 eV. The transitions between bands are smeared by 0.1 eV, and their lifetimes, which would smooth peaks and dips, are left out.", "A reflectance is a flat surface's at normal incidence, and the colour is that of its mirror reflection in daylight. They and ε are means over polarisations. The film is free-standing and has that mean ε, and the sunlight is AM1.5G. The sphere is far smaller than the wavelength, and a value for a range is a mean over photon energy. The dip is the lowest clear local minimum from 390 to 750 nm, and its place is only rough.", "r²SCAN misplaces the f levels of La, so the transitions from or to them are unreliable.", "The lowest plasmon is taken as the first energy at which ε₁ rises through zero with an ε₂ under 2, or under 5 if that zero is sharp. The strongest peak of energy loss can lie far higher."], "structure": {"origin_choice": 2, "cell": {"a": 3.839, "c": 7.793}, "sites": [["La", "2c", 0.25, 0.25, 0.3472], ["Ti", "2c", 0.25, 0.25, 0.914], ["N", "2a", 0.75, 0.25, 0], ["N", "2c", 0.25, 0.25, 0.6702]], "relaxed_in": "r²SCAN", "starting_structure": "a calculated one from the Alexandria database"}, "values": {"unscreened_plasma_energy_of_free_electrons_eV": 3.64, "least_unscreened_plasma_energy_over_polarisations_eV": 3.38, "polarisation_of_plasmon_and_onset": "none, as they are those of the mean ε", "lowest_plasmon_eV": 2.17, "interband_onset_eV": 0.42, "width_of_clear_window_above_plasmon_eV": 0.0, "reflectance_percent": {"450 nm": 22, "550 nm": 14, "633 nm": 45, "650 nm": 49}, "permittivity_at_633_nm": {"ε1": -2.3, "ε2": 4.3}, "dip_in_reflectance": {"wavelength_nm": 520, "reflectance_percent": 10}, "interband_ε2": {"0.5 eV": 2.5, "0.75 eV": 8.9, "1 eV": 28, "1.25 eV": 19, "1.5 eV": 14, "2 eV": 3.8, "3 eV": 4.1, "5 eV": 7.2}, "plasmonic_quality_−ε1/ε2_at_633_nm": 0.53, "colour_CIELAB": {"L*": 53, "a*": 36, "b*": -1, "C*": 36}, "sunlight_absorbed_by_an_opaque_piece_percent": 56, "daylight_through_a_10_nm_film_percent": 79, "width_of_hyperbolic_range_eV": 0.0, "absorption_of_a_small_sphere_in_water_um2_per_um3": {"400 to 700 nm": 19, "700 to 1350 nm": 9.3}, "mean_interband_ε2_from_800_to_2500_nm": 16}, "ground_state": {"method": "r²SCAN", "program": "dft", "energy_above_hull_meV_per_atom": 56, "magnetic_order": "none"}, "notes_on_the_results": {"notes": ["The free electrons' plasma energy is 3.64 eV (3.8 across c and 3.4 along c). The mean ε₁ first rises through zero at 0.69 eV, but with an ε₂ of 11 that is too damped to count as a plasmon. The lowest zero that is sharp, or has little loss, is the plasmon at 2.17 eV. By axis, the lowest plasmons are: 2.12 eV (a zero at 0.69 eV is too damped) across c and 2.32 eV (a zero at 0.71 eV is too damped) along c.", "Up to 8 eV, the mean ε₂ of the transitions between bands has local peaks of 29 at 1.1 eV, 7.9 at 3.4 eV and 8.5 at 5.6 eV. It first reaches 1 at 0.42 eV. It is over 1 at the plasmon, so no clear window, in which it would stay under 1, opens there.", "At 633 nm, depending on the polarisation, it reflects 44% across c and 47% along c, a contrast of 3 points.", "Between 0.5 and 5 eV, a small sphere of it in water absorbs with its most prominent peak at 1.98 eV, where its cross-section for each volume is 46 μm² per μm³ and ε is −1.9 + 3.2i for the polarisation that absorbs most. The sphere's plasmon needs ε₁ near −3.5 and a small ε₂.", "From 6.93 eV to 8 eV, the highest that is looked at, ε₁ is negative for one polarisation and positive for another, and that is the widest of several such stretches. But to count as hyperbolic it has to be larger in size than ε₂ in both, and no such range is 0.05 eV wide. Within that stretch it comes nearest at 7.76 eV, where ε is 2.1 + 7.5i across c and −2.4 + 6.1i along c."]}, "run_times": {"this_property": ["r²SCAN single point with independent-particle optics (8 atoms, 512 k-points, 104 bands, k·p interpolation between the k-points): 1.8 min on 4 vCPUs (Intel Xeon)."]}}